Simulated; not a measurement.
{"formula": "Cd3BeTe4", "space_group": "I-42m", "property": "pair of antisites", "of": {"defect": "Be and Cd on each other's sites", "charge": 0}, "method": {"name": "r²SCAN+rVV10 supercell, relaxed in a fixed cell", "program": "dft", "known_error": "It wasn't checked against measurement; in our tests larger cells changed it by up to 0.52 eV, and may change it by more where the two atoms aren't neighbours or leave their sites."}, "notes": ["Two nearby atoms of unlike elements, from among Be, Cd and Te, were exchanged in a supercell of 64 atoms that repeats every 12.6 Å, and all atoms were relaxed in the fixed cell.", "Only the neutral defect was calculated, though in a crystal with a gap a charged one may cost less.", "An element's sites are numbered in the order in which the structure lists them.", "The values leave out spin–orbit coupling.", "The remaining notes are on the crystal's structure and ground state.", "The gap in r²SCAN+rVV10 is typically 20 to 30% too narrow, by our tests.", "With spin–orbit coupling a gap in r²SCAN+rVV10 is usually too narrow, so it needn't be nearer the real one than the gap without."], "structure": {"cell": {"a": 6.305, "c": 12.496}, "sites": [["Cd", "2a", 0, 0, 0], ["Cd", "4d", 0, 0.5, 0.25], ["Be", "2b", 0, 0, 0.5], ["Te", "8i", 0.2248, 0.2248, 0.3857]], "relaxed_in": "r²SCAN+rVV10", "starting_structure": "a calculated one from the Alexandria database"}, "values": {"energy_to_exchange_two_nearby_atoms_eV": 0.22}, "ground_state": {"method": "r²SCAN+rVV10", "program": "dft", "energy_above_hull_meV_per_atom": 15, "magnetic_order": "none"}, "notes_on_the_results": {"notes": ["The cheapest pair that stays exchanged is Be–Cd2 (4.44 Å), whose exchange takes 0.22 eV.", "The mean distance to the atoms that were nearest to each site goes from 2.46 to 2.79 Å with Cd on Be's site (4 Te) and from 2.81 to 2.49 Å with Be on Cd2's site (4 Te).", "The crystal's gap in r²SCAN+rVV10 is 1.68 eV, and the swap leaves no level deep in it, and no free electrons or holes.", "A learned potential (PET-OMat) gave DFT its first guesses, and found no other low minimum by pushing the atoms around this pair, leaving aside any in which it goes back. Also relaxed: Be–Cd1 (4.46 Å), 0.21 eV higher; Be–Te (5.41 Å) from a pushed guess, 6.29 eV higher; Be–Te (5.29 Å) from its first guess, 6.45 eV higher; Be–Te (5.29 Å) from a pushed guess, 6.89 eV higher; Be–Te (5.41 Å) from its first guess, 6.90 eV higher. Be–Te (2.46 Å) doesn't count, since on relaxing one of the two atoms goes back to its own site. Further pairs were relaxed only with that potential, which puts Cd1–Te (2.84 Å) and Cd2–Te (2.81 Å) higher, though it can misrank them."]}, "run_times": {"this_property": ["The learned potential PET-OMat, relaxations of a supercell with an antisite pair, 2 runs (64 atoms): 31 s (5 defect positions) and 45 s (2 defect positions) on 16 vCPUs.", "r²SCAN+rVV10 relaxation in a fixed cell, 9 runs (64 atoms, 9 k-points): from 93 s (4 steps) to 9.1 min (15 steps) on 16 vCPUs, summing to 36 min.", "r²SCAN+rVV10 single point, 16 runs (64 atoms): from 67 s (16 k-points) to 3.3 min (9 k-points, spin-polarised) on 16 vCPUs, summing to 39 min.", "r²SCAN+rVV10 single point, 2 runs (8 atoms): 11 s (72 k-points) and 22 s (128 k-points) on 4 vCPUs (Intel Xeon).", "Together these used 20 vCPU-hours.", "Its runs, timed or not, include those on the perfect crystal."]}}